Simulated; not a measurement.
{"material": "P6₃/mmc NiSb(10-10) on Fm-3m InTe(111)", "family": "joints between two conductors", "design": {"substrate": "InTe", "film": "NiSb", "fit": 1}, "method": "One abrupt interface between two stoichiometric slabs in vacuum, at 0 K, with the film strained to the substrate. Indices are on the axes of each space group's standard setting. Each crystal was relaxed beforehand in r²SCAN+rVV10 in VASP. The learned potential PET-MAD ranked its faces and endings, and with D3 chose the arrangement, and but for magnetic metals and some other magnets set the film's thinning and inner displacements and each slab's far face, which DFT holds as they are. r²SCAN+rVV10 in our DFT code (PAW, 480 eV, dipole correction) relaxed up to 6 Å on each side of the interface, and the same atoms of each slab alone, for up to three pairs of endings. The values are those of the pair with the highest work of separation less the cost of its two cuts, which is the potential's less what the bare slabs gain in DFT.", "check_against_measurements": {"summary": "The works were compared with published values for 30 pairs. The 6 pairs of solid elements, whose values rest on estimated surface energies, were 0.27 J/m² off (root mean square), but the 24 of a metal on a carbide, nitride or boride, mostly measured as liquid drops and then raised by 28% (the median by which the solid metals' calculated surface energies exceed their liquids' measured surface tensions), were 1.3 J/m² too high on average, and their differences hardly beat predicting none (1.15 against 1.26 J/m²). The work functions of 41 faces, nearly all of elements, were 0.31 eV off, and 0.11 eV too low on average. Works between other compounds, and the distance, are unchecked. About a fifth of the library was added after this comparison: most of its magnets, ordered alloys and semimetals, every crystal of over 24 atoms, and those with Pr, Nd or a noble gas.", "properties": {"work of separation": {"bar": "missed, with an error in a change of 1.18 J/m², against a bar of 0.45 and 1.44 for predicting no change", "least_change_taken_as_resolved": "1.45 J/m²"}, "contact potential": {"bar": "missed, with an error in a change of 0.41 eV, against a bar of 0.30 and 0.82 for predicting no change", "least_change_taken_as_resolved": "0.45 eV"}}}, "warnings": ["Nothing tests how far the two crystals would react in time, or whether this interface could be grown. Other faces, endings or oxygen contents can give very different values."], "caution": "Some of these results are doubtful; see the notes after them.", "substrate": {"formula": "InTe", "space_group": "Fm-3m", "lattice_lengths_A": [6.197, 6.197, 6.197], "face": "(111)", "cells_in_the_ending": 1, "outer_planes_before_relaxing": "In, Te at 1.8 Å", "on_the_relaxed_bare_face": "each element's outermost atom lies at a depth of 0.0 Å for In and 1.9 Å for Te", "bare_work_function_eV": 4.16}, "film": {"formula": "NiSb", "space_group": "P6_3/mmc", "lattice_lengths_A": [3.915, 3.915, 5.102], "face": "(10-10)", "cells_in_the_ending": 1, "outer_planes_before_relaxing": "Sb, Ni₂ at 1.1 Å, Sb at 2.3 Å", "on_the_relaxed_bare_face": "each element's outermost atom lies at a depth of 0.0 Å for Sb and 1.2 Å for Ni", "note": "The lattice lengths are the unstrained crystal's, and the bare levels the strained film's.", "bare_work_function_eV": 4.73}, "fit": "6 cells of NiSb(10-10) on 7 of InTe(111), with [1-210] along [1-21], in 116.4 Å² and 152 atoms; the film is strained by +0.2% and −3.1% in the plane and +1.5% along its normal", "values": {"work_of_separation_J_per_m2": 1.07, "shortest_distance_across_A": 2.6, "contact_potential_eV": 0.58}, "standard_errors": {}, "definitions": {"work_of_separation_J_per_m2": "The energy to part the interface into two relaxed slabs, with the film still strained.", "shortest_distance_across_A": "The shortest distance between an atom of the substrate and one of the film.", "contact_potential_eV": "The film's work function less the substrate's, on the bare faces that join."}, "search": ["the learned potential PET-MAD, with D3's dispersion, relaxed 32 placings of 2 pairs of endings, and has a work of separation of 1.06 J/m² for this one", "InTe ends, before relaxing and in one cell of its face, in In, Te at 1.8 Å", "NiSb ends, before relaxing and in one cell of its face, in Sb, Ni₂ at 1.1 Å, Sb at 2.3 Å"], "other_endings": ["in the same DFT with InTe ending in Te, In at 1.8 Å, which ranks 0.70 J/m² behind: contact potential −0.29 eV and work of separation 0.37 J/m², with a bare work function of 5.03 eV for InTe and Sb–Te nearest across (its joined cell's furthest atom, of Te, moved 0.38 Å)"], "bonding": "shortest distance across 2.60 Å (Ni–In, the film's atom first); contacts within 1.17 times their covalent radii and 0.7 Å of both atoms' shortest: Ni–In 6.9 per nm² at 2.60–2.75 Å, Sb–In 8.6 per nm² at 2.87–3.29 Å", "structure": {"cell_A": [[0.0, 7.59, 0.0], [-15.338, -3.795, 0.0], [0.0, 0.0, 40.32]], "symbols": "Te In Te In Te In Te In Te In Te In Te In Te In Te In Te In Te In Te In Te In Te In Te In Te In Te In Te In Te In Te In Te In Te In Te In Te In Te In Te In Te In Te In Sb Ni Ni Sb Sb Ni Ni Sb Sb Ni Ni Sb Sb Ni Ni Sb Sb Ni Ni Sb Sb Ni Ni Sb Sb Ni Ni Sb Sb Ni Ni Sb Sb Ni Ni Sb Sb Ni Ni Sb Sb Ni Ni Sb Sb Ni Ni Sb Sb Ni Ni Sb Sb Ni Ni Sb Sb Ni Ni Sb Sb Ni Ni Sb Sb Ni Ni Sb Sb Ni Ni Sb Sb Ni Ni Sb Sb Ni Ni Sb Sb Ni Ni Sb Sb Ni Ni Sb Sb Ni Ni Sb Sb Ni Ni Sb", "substrate_atoms": 56, "positions_from_the_learned_potential_A": [[-10.96, 1.25, 6.83], [-13.15, -0.02, 8.21], [-13.15, 2.53, 10.31], [-10.96, 1.27, 11.97], [-13.15, -0.0, 13.76], [-13.21, 2.56, 15.53], [-10.93, 1.39, 17.31], [-12.99, 0.09, 18.86], [-6.58, 1.25, 6.83], [-8.76, -0.02, 8.21], [-8.77, 2.53, 10.31], [-6.57, 1.27, 11.97], [-8.76, -0.0, 13.76], [-8.77, 2.6, 15.43], [-6.61, 1.41, 17.3], [-8.77, 0.07, 18.69], [-8.77, 5.05, 6.83], [-10.96, 3.78, 8.21], [-10.96, -1.26, 10.31], [-8.76, 5.06, 11.97], [-10.96, 3.8, 13.76], [-10.94, -1.32, 15.63], [-8.75, 4.98, 17.34], [-11.36, 3.84, 19.66], [-2.19, 1.25, 6.83], [-4.38, -0.02, 8.21], [-4.38, 2.53, 10.31], [-2.19, 1.27, 11.97], [-4.38, -0.0, 13.76], [-4.32, 2.56, 15.52], [-2.12, 1.23, 17.39], [-4.52, 0.1, 18.74], [-4.38, 5.05, 6.83], [-6.57, 3.78, 8.21], [-6.58, -1.26, 10.31], [-4.38, 5.06, 11.97], [-6.57, 3.8, 13.76], [-6.59, -1.33, 15.62], [-4.44, 5.0, 17.35], [-6.39, 3.87, 19.61], [-13.15, -2.54, 6.83], [-0.0, 7.57, 8.21], [-0.0, 2.53, 10.31], [-13.15, -2.53, 11.97], [0.0, 0.0, 13.76], [-15.28, -1.25, 15.59], [-13.1, -2.58, 17.36], [-1.09, -0.07, 19.87], [-0.0, 5.05, 6.83], [-2.19, 3.78, 8.21], [-2.19, 6.33, 10.31], [0.0, 5.06, 11.97], [-2.19, 3.8, 13.76], [-2.24, 6.32, 15.61], [-0.05, 5.0, 17.38], [-1.3, 3.76, 19.82], [-11.44, 0.34, 33.49], [-12.68, -1.56, 32.26], [-10.19, -1.56, 32.26], [-8.88, 4.13, 31.27], [-11.43, -1.56, 30.06], [-12.72, 4.13, 28.94], [-10.15, 4.13, 28.94], [-8.88, -1.56, 27.77], [-11.44, 0.34, 26.69], [-12.71, -1.56, 25.51], [-10.16, -1.58, 25.51], [-8.88, 4.13, 24.3], [-11.44, -1.58, 23.22], [-12.73, 0.32, 22.18], [-10.15, 0.36, 22.28], [-8.89, -1.47, 21.07], [-6.32, 0.34, 33.49], [-7.57, -1.56, 32.26], [-5.08, 6.03, 32.26], [-3.77, 4.13, 31.27], [-6.32, -1.56, 30.06], [-7.61, 4.13, 28.94], [-5.04, 4.13, 28.94], [-3.77, 6.03, 27.77], [-6.32, 0.34, 26.69], [-7.6, -1.58, 25.51], [-5.05, 6.02, 25.51], [-3.77, 4.13, 24.34], [-6.32, 6.0, 23.22], [-7.61, 0.35, 22.29], [-5.03, 0.33, 22.22], [-3.73, 6.08, 20.99], [-1.21, 0.34, 33.49], [-2.46, 6.03, 32.26], [-15.31, 2.24, 32.26], [-13.99, 0.34, 31.27], [-1.21, 6.03, 30.06], [-2.5, 4.13, 28.94], [-15.26, 0.34, 28.94], [-13.99, 2.24, 27.77], [-1.21, 0.34, 26.69], [-2.49, 6.02, 25.53], [-15.27, 2.24, 25.53], [-14.0, 0.34, 24.39], [-1.23, 6.02, 23.27], [-2.49, 0.38, 22.17], [-15.25, -3.49, 22.15], [-13.91, 2.21, 20.89], [-11.44, 4.13, 33.49], [-12.68, 2.23, 32.26], [-10.19, 2.24, 32.26], [-8.88, 0.34, 31.27], [-11.43, 2.24, 30.06], [-12.72, 0.34, 28.94], [-10.15, 0.34, 28.94], [-8.88, 2.24, 27.77], [-11.44, 4.13, 26.69], [-12.71, 2.24, 25.51], [-10.17, 2.26, 25.52], [-8.88, 0.34, 24.45], [-11.46, 2.25, 23.23], [-12.72, 4.14, 22.06], [-10.16, 4.11, 22.01], [-8.87, 2.13, 20.93], [-6.32, 4.13, 33.49], [-7.57, 2.23, 32.26], [-5.08, 2.24, 32.26], [-3.77, 0.34, 31.27], [-6.32, 2.24, 30.06], [-7.61, 0.34, 28.94], [-5.04, 0.34, 28.94], [-3.77, 2.24, 27.77], [-6.32, 4.13, 26.69], [-7.6, 2.26, 25.51], [-5.05, 2.25, 25.51], [-3.76, 0.34, 24.41], [-6.31, 2.26, 23.22], [-7.6, 4.12, 22.0], [-5.04, 4.13, 22.03], [-3.84, 2.18, 20.88], [-1.21, 4.13, 33.49], [-2.46, 2.23, 32.26], [-15.31, -1.56, 32.26], [-13.99, -3.46, 31.27], [-1.21, 2.24, 30.06], [-2.5, 0.34, 28.94], [-15.26, -3.46, 28.94], [-13.99, -1.56, 27.77], [-1.21, 4.13, 26.69], [-2.49, 2.25, 25.53], [-15.27, -1.56, 25.53], [-13.99, -3.46, 24.36], [-1.19, 2.24, 23.27], [-2.51, 4.11, 22.1], [-15.27, 0.38, 22.15], [-14.06, -1.54, 20.99]], "relaxed_positions_A": [[-10.96, 1.25, 6.83], [-13.15, -0.02, 8.21], [-13.15, 2.53, 10.31], [-10.96, 1.27, 11.97], [-13.15, 0.0, 13.76], [-13.2, 2.58, 15.53], [-10.94, 1.41, 17.26], [-12.89, 0.11, 18.94], [-6.58, 1.25, 6.83], [-8.76, -0.02, 8.21], [-8.77, 2.53, 10.31], [-6.57, 1.27, 11.97], [-8.76, 0.0, 13.76], [-8.78, 2.61, 15.43], [-6.59, 1.42, 17.24], [-8.75, 0.11, 18.69], [-8.77, 5.05, 6.83], [-10.96, 3.78, 8.21], [-10.96, -1.26, 10.31], [-8.76, 5.06, 11.97], [-10.96, 3.8, 13.76], [-10.94, -1.32, 15.63], [-8.75, 4.98, 17.35], [-11.38, 3.99, 19.69], [-2.19, 1.25, 6.83], [-4.38, -0.02, 8.21], [-4.38, 2.53, 10.31], [-2.19, 1.27, 11.97], [-4.38, 0.0, 13.76], [-4.33, 2.58, 15.51], [-2.13, 1.26, 17.38], [-4.55, 0.12, 18.77], [-4.38, 5.05, 6.83], [-6.57, 3.78, 8.21], [-6.58, -1.26, 10.31], [-4.38, 5.06, 11.97], [-6.57, 3.8, 13.76], [-6.58, -1.33, 15.62], [-4.41, 4.99, 17.37], [-6.39, 4.0, 19.64], [-13.15, -2.54, 6.83], [-0.0, 7.57, 8.21], [-0.0, 2.53, 10.31], [-13.15, -2.53, 11.97], [0.0, 0.0, 13.76], [-15.28, -1.24, 15.6], [-13.1, -2.57, 17.38], [-1.11, 0.05, 19.86], [-0.0, 5.05, 6.83], [-2.19, 3.78, 8.21], [-2.19, 6.33, 10.31], [0.0, 5.06, 11.97], [-2.19, 3.8, 13.76], [-2.22, 6.31, 15.62], [-0.01, 5.03, 17.41], [-1.33, 3.88, 19.79], [-11.45, 0.31, 33.5], [-12.69, -1.59, 32.27], [-10.21, -1.59, 32.26], [-8.89, 4.1, 31.28], [-11.45, -1.59, 30.07], [-12.73, 4.1, 28.94], [-10.16, 4.1, 28.94], [-8.89, -1.59, 27.77], [-11.45, 0.31, 26.69], [-12.73, -1.59, 25.5], [-10.17, -1.61, 25.51], [-8.89, 4.1, 24.32], [-11.44, -1.6, 23.21], [-12.74, 0.29, 22.14], [-10.16, 0.33, 22.24], [-8.91, -1.51, 21.05], [-6.33, 0.31, 33.5], [-7.58, -1.59, 32.27], [-5.09, 6.0, 32.26], [-3.78, 4.1, 31.28], [-6.33, -1.59, 30.07], [-7.62, 4.1, 28.94], [-5.05, 4.1, 28.94], [-3.78, 6.0, 27.77], [-6.33, 0.31, 26.69], [-7.61, -1.6, 25.51], [-5.06, 5.99, 25.5], [-3.78, 4.1, 24.33], [-6.35, 5.98, 23.21], [-7.62, 0.32, 22.25], [-5.04, 0.29, 22.21], [-3.73, 6.03, 20.99], [-1.22, 0.31, 33.5], [-2.47, 6.0, 32.27], [-15.32, 2.2, 32.26], [-14.0, 0.31, 31.28], [-1.22, 6.0, 30.07], [-2.51, 4.1, 28.94], [-15.27, 0.31, 28.94], [-14.0, 2.2, 27.77], [-1.22, 0.31, 26.69], [-2.5, 5.99, 25.53], [-15.28, 2.2, 25.52], [-14.0, 0.31, 24.36], [-1.25, 6.0, 23.26], [-2.5, 0.35, 22.16], [-15.26, -3.52, 22.16], [-13.95, 2.19, 20.91], [-11.45, 4.1, 33.5], [-12.69, 2.2, 32.27], [-10.21, 2.2, 32.26], [-8.89, 0.31, 31.28], [-11.45, 2.21, 30.07], [-12.73, 0.31, 28.94], [-10.16, 0.31, 28.94], [-8.89, 2.2, 27.77], [-11.45, 4.1, 26.69], [-12.72, 2.21, 25.5], [-10.17, 2.22, 25.51], [-8.89, 0.31, 24.42], [-11.47, 2.22, 23.21], [-12.73, 4.12, 22.07], [-10.16, 4.08, 22.04], [-8.88, 2.12, 20.93], [-6.33, 4.1, 33.5], [-7.58, 2.2, 32.27], [-5.09, 2.2, 32.26], [-3.78, 0.31, 31.28], [-6.33, 2.21, 30.07], [-7.62, 0.31, 28.94], [-5.05, 0.31, 28.94], [-3.78, 2.2, 27.77], [-6.33, 4.1, 26.69], [-7.61, 2.22, 25.51], [-5.06, 2.21, 25.5], [-3.77, 0.31, 24.39], [-6.33, 2.23, 23.21], [-7.62, 4.1, 22.03], [-5.06, 4.1, 22.04], [-3.84, 2.16, 20.91], [-1.22, 4.1, 33.5], [-2.47, 2.2, 32.27], [-15.32, -1.59, 32.26], [-14.0, -3.49, 31.28], [-1.22, 2.21, 30.07], [-2.51, 0.31, 28.94], [-15.27, -3.49, 28.94], [-14.0, -1.59, 27.77], [-1.22, 4.1, 26.69], [-2.5, 2.22, 25.52], [-15.28, -1.59, 25.52], [-14.0, -3.49, 24.36], [-1.21, 2.22, 23.25], [-2.53, 4.08, 22.1], [-15.28, 0.35, 22.13], [-14.1, -1.59, 20.98]], "largest_force_eV_per_A": 0.031}, "notes_on_the_results": {"warnings": ["The joined cell has rearranged, moving an atom of In in InTe by 1.3 Å, and another search could end elsewhere."]}, "run_times": ["structure search with the learned potential PET-MAD and D3 (152 atoms): 181 s on 16 vCPUs (AMD EPYC).", "r²SCAN+rVV10 relaxation of a slab in our DFT code, 5 runs (56 to 152 atoms): 41 to 673 s each on 16 vCPUs (AMD EPYC, Intel Xeon).", "r²SCAN+rVV10 single point of a slab in our DFT code, 5 runs (56 to 152 atoms): 23 to 1,057 s each on 16 vCPUs (AMD EPYC, Intel Xeon)."]}